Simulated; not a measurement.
{"formula": "Ac2MnSbS6", "space_group": "P2_1/c", "property": "Bader charges", "method": {"name": "r²SCAN, with Bader's analysis of the density", "program": "our DFT code", "known_error": "In our tests on over 100 crystals, our DFT code's and VASP's mean charges of an element differed by 0.01 e in the median, and by about 0.3 e at most, in perchlorates, where our DFT code's match a calculation with all the electrons."}, "notes": ["A Bader charge is not an oxidation state: in a salt it's usually smaller, and in an alloy it also counts how the atoms share the space.", "Our own script averages the atoms' charges, and gives any maximum of the density on a bond between two like atoms of a non-metal or metalloid to those atoms.", "Electrons between the atoms, as in an electride, count as an atom's unless the density has a maximum there.", "The values leave out spin–orbit coupling.", "The remaining notes are on the crystal's structure and ground state.", "Without a U, r²SCAN can turn an insulating sulfide or selenide with moments into a metal, as r²SCAN did GaV₄S₈ in our tests, though most such metals had no gap in HSE06 either.", "r²SCAN can give a metal moments that are too large, or that the real one lacks, and can choose the wrong order."], "structure": {"cell": {"a": 6.715, "b": 7.358, "c": 11.799, "beta": 124.31}, "sites": [["Mn", "2a", 0, 0, 0], ["Ac", "4e", 0.2183, 0.0923, 0.7493], ["Sb", "2d", 0.5, 0, 0.5], ["S", "4e", 0.1295, 0.1947, 0.4499], ["S", "4e", 0.2593, 0.6857, 0.4518], ["S", "4e", 0.3427, 0.0184, 0.2419]], "relaxed_in": "r²SCAN", "starting_structure": "a calculated one from the Alexandria database"}, "values": {"mean_charges_e": {"Mn": 1.29, "Ac": 2.13, "Sb": 1.41, "S": -1.16}, "mean_basin_volumes_Å3": {"Mn": 10.9, "Ac": 24.2, "Sb": 17.6, "S": 27.3}}, "ground_state": {"method": "r²SCAN", "program": "our DFT code", "energy_above_hull_meV_per_atom": 14, "magnetic_order": "ferromagnetic"}, "run_times": {"this_property": ["Our DFT code, r²SCAN single point with Bader charges (20 atoms, 200 k-points, spin-polarised): 2.0 min on 16 vCPUs (Intel Xeon)."]}}